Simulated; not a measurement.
{"formula": "TiW", "space_group": "Fd-3m", "property": "surface energy and work function", "of": {"face": "(1 0 0)", "termination": "TiW, with TiW at 1.59 Å beneath it as cut"}, "method": {"name": "r²SCAN on a slab", "program": "dft", "known_error": "In our r²SCAN tests on four faces of Fe and Ni, work functions were 0.25 to 1.0 eV too low, and Fe's mean surface energy matched measurement; other magnets' are untested."}, "notes": ["The slab was started in the crystal's magnetic order, and no other was tried at the face.", "The surface stress is rough: in our test on one face of a metal, it went from 0.8 to 1.9 N/m with the mesh and the thickness.", "The moments are sizes, for each element's outermost atoms, however deep those lie. Each is within a sphere whose radius is about 0.4 of its atom's shortest bond, so a change in that bond at the face changes the value by that alone.", "The cut breaks 39.5 Ti–W (2.76 to 3.18 Å), 9.9 Ti–Ti (2.76 Å) and 9.9 W–W (2.76 Å) bonds per nm², for the two new faces together.", "The slab is bare and stoichiometric. A learned potential (PET-OMat) chose its cut and starting positions, from which r²SCAN relaxed it. A reconstruction may have been missed, and no other thickness was tried.", "The values leave out spin–orbit coupling.", "The remaining notes are on the crystal's structure and ground state.", "r²SCAN can give a metal moments that are too large, or that the real one lacks, and can choose the wrong order."], "values": {"surface_energy_J_per_m2": 2.67, "work_function_eV": 3.68, "tensile_surface_stress_averaged_over_directions_N_per_m": 1.7, "outer_atoms_move_out_from_slab_middle_A": {"Ti": -0.06, "W": -0.3}, "moment_within_spheres_of_topmost_atoms_μB": {"Ti": 0.23}, "their_moment_within_spheres_in_the_crystal_μB": {"Ti": 0.66}}, "structure": {"origin_choice": 2, "cell": {"a": 6.366}, "sites": [["Ti", "8a", 0.125, 0.125, 0.125], ["W", "8b", 0.375, 0.375, 0.375]], "relaxed_in": "r²SCAN", "starting_structure": "an ordered model of a disordered alloy, made by putting other elements into a structure from the Materials Project or the Crystallography Open Database and relaxing it with the learned potential PET-OMat", "slab": {"atoms": 16, "thickness_A": 12.7, "surface_cell": {"a": 4.5, "b": 4.5, "gamma": 90.0}}}, "ground_state": {"method": "r²SCAN", "program": "dft", "energy_above_hull_meV_per_atom": 36, "magnetic_order": "ferromagnetic"}, "run_times": {"this_property": ["The learned potential PET-OMat, first guess at the structure, which DFT may not use (4 atoms): 7 s on 4 vCPUs (AMD EPYC).", "The learned potential PET-OMat, screening and relaxations of candidate slabs, 3 runs (at most 96 atoms): from 20 s (1 face) to 31 s (8 faces) on 16 vCPUs (Intel Xeon), summing to 77 s.", "r²SCAN relaxation in a fixed cell, 4 runs (spin-polarised, cell with vacuum, 5 steps): from 14 s (12 atoms, 64 k-points) to 43 s (20 atoms, 48 k-points) on 16 vCPUs (AMD EPYC), summing to 2.0 min.", "r²SCAN single point, 3 runs (spin-polarised, cell with vacuum): from 9 s (12 atoms, 144 k-points) to 65 s (16 atoms, 144 k-points) on 16 vCPUs (AMD EPYC), summing to 2.0 min.", "r²SCAN single point, 3 runs (4 atoms, spin-polarised): from 50 s (3,024 k-points) to 92 s (3,132 k-points) on 4 vCPUs (AMD EPYC), summing to 3.2 min.", "Together these used 98 vCPU-minutes.", "These runs were for 3 cuts of its faces together."]}}